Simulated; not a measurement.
{"formula": "Hf2Fe7", "space_group": "C2/m", "property": "magnetic ground state among collinear orders", "method": {"name": "r²SCAN", "program": "dft", "known_error": "On metals of V to Ni other than oxides and halides in our tests, it told rightly whether a magnet has a net moment or is an antiferromagnet in 82 of 96, made strong magnets' net moments 14% too large on average, and gave moments to 13 of 22 that have no magnetic order. Its competing phases and elements may have used any of our builds. Put on one zero, their energies agreed within 0.13 meV per atom in nine of ten, but about one magnetic run in fifty ended in another state."}, "notes": ["The moments are spins alone, and a site's is that within a sphere whose radius is about 0.4 of its atom's shortest bond.", "A label such as Fe1 counts that element's sites, in the structure's order.", "The values with spin–orbit coupling rest on a further run, with no atom moved and the spins started along c. All the others leave it out.", "Moments that are too large can reverse the polarisation's sign, as they do in iron.", "r²SCAN puts the magnetic metals Cr, Fe and Co too low in energy beside many of their compounds, so one that has been made can seem unstable, most of all where that element is among its competing phases.", "In our tests r²SCAN made most magnetic metals' net moments too large, a few by over half. A weak moment can be several times too large, and even a large one may not be real."], "caution": "Some of these results are doubtful; see the notes after them.", "values": {"magnetic_order": "ferromagnetic", "kind_of_order_is_decided_in_this_method": true, "net_moment_μB_per_formula_unit": 15.67, "magnetisation_T": 1.48, "site_moments_μB": {"Hf": -0.46, "Fe1": 2.44, "Fe2": 2.47, "Fe3": 2.71}, "spin_polarisation_at_fermi_level_percent": -14, "with_spin_orbit": {"sizes_of_spin_moments_μB": {"Hf": 0.46, "Fe": {"from": 2.44, "to": 2.71}}, "net_spin_moment_μB_per_formula_unit": 15.67}, "without_it_on_the_same_k_points": {"sizes_of_spin_moments_μB": {"Hf": 0.47, "Fe": {"from": 2.44, "to": 2.71}}, "net_spin_moment_μB_per_formula_unit": 15.67}, "list_of_orders": [{"order": "parallel spins", "energy_meV_per_magnetic_atom": 0}, {"order": "spins opposed in none of the Fe2–Fe2 pairs at 2.41 Å, none of the Fe1–Fe2 pairs at 2.42 Å, all of the Fe3–Fe3 pairs at 2.47 Å and none of the Fe1–Fe3 pairs at 2.53 Å", "energy_meV_per_magnetic_atom": 87}, {"order": "spins opposed in none of the Fe2–Fe2 pairs at 2.41 Å, half of the Fe1–Fe2 pairs at 2.42 Å, none of the Fe3–Fe3 pairs at 2.47 Å and half of the Fe1–Fe3 pairs at 2.53 Å", "energy_meV_per_magnetic_atom": 152}, {"order": "spins opposed in all of the Fe2–Fe2 pairs at 2.41 Å, half of the Fe1–Fe2 pairs at 2.42 Å, none of the Fe3–Fe3 pairs at 2.47 Å and half of the Fe1–Fe3 pairs at 2.53 Å", "energy_meV_per_magnetic_atom": 343}]}, "structure": {"cell": {"a": 4.814, "b": 8.399, "c": 6.325, "beta": 105.26}, "sites": [["Hf", "4i", 0.4108, 0, 0.7418], ["Fe", "2a", 0, 0, 0], ["Fe", "4e", 0.25, 0.25, 0], ["Fe", "8j", 0.1206, 0.1652, 0.3465]], "relaxed_in": "r²SCAN", "starting_structure": "a calculated one, made by putting other elements into a structure from the Materials Project or the Crystallography Open Database and relaxing it with the learned potential PET-OMat"}, "ground_state": {"method": "r²SCAN", "program": "dft", "energy_above_hull_meV_per_atom": 32}, "notes_on_the_results": {"notes": ["By their coarse meshes of k-points, the list's energies can be several meV off.", "The polarisation is averaged over about 0.1 eV, and is negative since it favours the minority spin.", "The opposed moments on Hf are too small to count in the order's name, and over 0.5 μB they would make it ferrimagnetic.", "This is the lowest state found from 16 collinear starts. The list's distances and energies, per Fe, are from rougher runs with fewer k-points, on the structure relaxed from parallel spins. With the two compared states relaxed and with the full k-points, the best other state lies 79 meV per Fe higher. The list leaves out further states, from +228 up."]}}